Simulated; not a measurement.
{"formula": "Ga2VMoO6", "space_group": "C2/c", "property": "altermagnetism and spin splitting", "method": {"name": "r²SCAN+U (U = 1 eV on V and 2.7 eV on Mo)", "program": "dft", "known_error": "Its classing of a given order agreed with a second analysis for all 137 antiferromagnets in our tests, so it is as sure as the calculated order and structure."}, "notes": ["These values belong to the calculated collinear order, which may well not be the real one, and another order would have others.", "In the calculated order, spins are opposed in half of the Mo–V pairs at 3.14 Å and in all at 3.20 Å. The real crystal's pattern can be another.", "The remaining notes are on the crystal's structure and ground state.", "The gap in r²SCAN+U may be too narrow, but a U on Mo or W can also open a gap in a crystal that is really a metal.", "r²SCAN+U can choose the wrong magnetic order, or give one to a crystal that really has none."], "caution": "The crystal's structure or ground state is in some doubt; see the notes after the results.", "values": {"is_altermagnet": false, "largest_spin_moment_within_a_sphere_μB": 1.77}, "structure": {"cell": {"a": 10.838, "b": 8.887, "c": 5.553, "beta": 112.55}, "sites": [["Ga", "8f", 0.2086, 0.0864, 0.1925], ["V", "4e", 0, 0.4018, 0.25], ["Mo", "4e", 0, 0.7623, 0.25], ["O", "8f", 0.1074, 0.2574, 0.1627], ["O", "8f", 0.1066, 0.4184, 0.6642], ["O", "8f", 0.1497, 0.0679, 0.8332]], "relaxed_in": "r²SCAN+U (U = 1 eV on V and 2.7 eV on Mo)", "starting_structure": "a calculated one from the Alexandria database"}, "ground_state": {"method": "r²SCAN+U", "program": "dft", "energy_above_hull_meV_per_atom": 92, "magnetic_order": "antiferromagnetic", "kind_of_order_is_decided_in_this_method": false}, "notes_on_the_results": {"notes": ["It isn't an altermagnet, since a translation takes one spin's atoms to the other's, which makes the two spins' bands the same at every k-point. None of the orders that were searched is one.", "The remaining notes are on the crystal's structure and ground state.", "In its magnetic order, a distortion strains the crystal by up to 0.4% and shifts atoms by up to 0.03 Å, which is averaged out in the structure that is given."]}}